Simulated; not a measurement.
{"formula": "Cu3NbSe3S", "space_group": "R3m", "property": "Seebeck coefficient against doping and temperature", "of": {"carriers": "holes"}, "method": {"name": "Boltzmann equation at a constant relaxation time, on HSE06's bands with spin–orbit coupling, as our own script fitted them to its levels and r²SCAN's", "program": "The DFT code and BoltzTraP2 26.3.1", "known_error": "In our only tests with gaps over 1 eV in r²SCAN, on three oxides and TiCoSb, whose gaps reach 2.2 eV, it fell short of all 14 measured coefficients, typically by a third."}, "notes": ["BoltzTraP2 interpolated the bands from 170 k-points that symmetry leaves distinct, and misses further points near the edges by about 1 meV.", "Each mass is that of one parabolic band with as many holes and the same conductivity or Seebeck coefficient.", "The values without an axis are for grains of all orientations side by side.", "While one sign of carrier conducts, the coefficient depends on how the relaxation time changes with energy, and not on its length. The second set of values has scattering in proportion to the density of states, which in doped crystals missed measurements by more, nearly always falling short, and sometimes had the wrong sign.", "Doping only moves the Fermi level in the static crystal's bands, which is crude at 10²¹ per cm³. Phonon drag and polarons are left out, and whether the crystal can be so doped or so heated isn't calculated.", "The remaining notes are on the crystal's structure and ground state.", "r²SCAN puts Cu's and Ag's filled d levels too high, so such a compound's gap is typically 0.6 to 1.1 eV too narrow, and can close."], "structure": {"cell": {"a": 7.883, "c": 9.884}, "sites": [["Cu", "9b", 0.1635, 0.8365, 0], ["Nb", "3a", 0, 0, 0.1702], ["Se", "9b", 0.1693, 0.8307, 0.2502], ["S", "3a", 0, 0, 0.9359]], "relaxed_in": "r²SCAN", "starting_structure": "a calculated one from the Open Quantum Materials Database"}, "values": {"net_doping_per_cm3": [1e+18, 1e+19, 1e+20, 1e+21], "seebeck_coefficient_microvolt_per_K": {"300 K": [449, 258, 130, 64], "600 K": [609, 414, 242, 111], "900 K": [698, 500, 310, 146]}, "seebeck_coefficient_with_scattering_by_density_of_states_microvolt_per_K": {"300 K": [375, 184, 31, 21], "600 K": [482, 286, 112, 41], "900 K": [564, 367, 182, 60]}, "seebeck_coefficient_by_axis_microvolt_per_K": {"a": {"300 K": [442, 251, 119, 64], "600 K": [597, 402, 232, 109], "900 K": [689, 492, 304, 144]}, "c": {"300 K": [470, 282, 157, 65], "600 K": [638, 442, 262, 113], "900 K": [714, 516, 324, 149]}}, "conductivity_over_relaxation_time_1e18_per_ohm_m_s": {"300 K": [0.042, 0.41, 3.6, 30], "600 K": [0.035, 0.35, 3.3, 27], "900 K": [0.029, 0.29, 2.8, 24]}, "conductivity_over_relaxation_time_by_axis_1e18_per_ohm_m_s": {"a": {"300 K": [0.048, 0.47, 3.8, 28], "600 K": [0.036, 0.36, 3.3, 26], "900 K": [0.029, 0.29, 2.8, 23]}, "c": {"300 K": [0.03, 0.3, 3.2, 32], "600 K": [0.031, 0.31, 3.2, 30], "900 K": [0.029, 0.29, 2.9, 26]}}, "fermi_level_below_the_valence_band_top_eV": {"300 K": [-0.07, 0.0, 0.09, 0.26], "600 K": [-0.21, -0.09, 0.05, 0.24], "900 K": [-0.39, -0.21, -0.03, 0.2]}, "conductivity_mass_in_electron_masses": {"300 K": [0.67, 0.68, 0.79, 0.95], "600 K": [0.81, 0.82, 0.86, 1.0], "900 K": [0.97, 0.97, 1.0, 1.2]}, "seebeck_mass_in_electron_masses": {"300 K": [0.71, 0.73, 1.1, 2.2], "600 K": [1.2, 1.3, 1.5, 2.0], "900 K": [1.6, 1.6, 1.7, 2.0]}, "highest_power_factor_over_relaxation_time_1e10_W_per_m_K2_s": {"300 K": 12, "600 K": 34, "900 K": 51}, "doping_at_that_power_factor_per_cm3": {"300 K": 8e+20, "600 K": 8e+20, "900 K": 9e+20}, "seebeck_coefficient_at_that_power_factor_microvolt_per_K": {"300 K": 73, "600 K": 126, "900 K": 154}, "with_a_coefficient_of_at_least_100_microvolt_per_K": {"highest_power_factor_over_relaxation_time_1e10_W_per_m_K2_s": {"300 K": 11}, "doping_at_that_power_factor_per_cm3": {"300 K": 3e+20}, "seebeck_coefficient_at_that_power_factor_microvolt_per_K": {"300 K": 100}}, "gap_of_these_bands_eV": 2.2}, "ground_state": {"method": "r²SCAN", "program": "dft", "energy_above_hull_meV_per_atom": 0, "magnetic_order": "none"}, "notes_on_the_results": {"notes": ["The bands are r²SCAN's, corrected by a fit to HSE06's own levels at 36 k-points. Near the edges the fit misses a point that is left out of it by about 7 meV, on average.", "The bands have a gap of 2.20 eV, against a gap of 1.55 eV in r²SCAN with spin–orbit coupling.", "Within 0.3 eV of their top, the valence bands have maxima at the zone-boundary point k = (0, 0, 1.5) (one valley), at the zone-boundary point k = (0, 0, 1.5) (one valley, 0.12 eV lower) and at the zone-boundary point k = (0, 0, 1.5) (one valley, 0.14 eV lower). Here k is in the reciprocal axes of the conventional cell. Valleys with a barrier of under 15 meV between them count as one.", "The highest power factor is sought among the dopings of 10¹⁷ to 10²¹ per cm³ that give the coefficient the carriers' own sign, and leave the Fermi level within 0.5 eV of the gap. At 300 K its coefficient is under 100 μV/K in size, so the carriers' own conduction of heat would leave a poor thermoelectric."]}, "run_times": {"this_property": ["r²SCAN+SOC single point with band energies, 4 runs (8 atoms, 54 k-points): from 13 s (bands at 35 k-points) to 24 s (bands at 73 k-points) on 16 vCPUs (AMD EPYC), summing to 73 s.", "r²SCAN+SOC single point with band energies, 2 runs (8 atoms, 54 k-points): 23 s (bands at 5 k-points) and 26 s (bands at 6 k-points) on 4 vCPUs (AMD EPYC).", "Gaussian-process model of a hybrid's correction to the bands, 3 runs: 1 to 2 s each on 4 vCPUs (AMD EPYC), summing to 5 s.", "HSE06+SOC single point with band energies, 2 runs (8 atoms, 3×3×3 k-mesh, light settings): 3.1 min (bands at 12 k-points) and 5.0 min (bands at 18 k-points) on 16 vCPUs (AMD EPYC).", "BoltzTraP2, band interpolation and Boltzmann transport (8 atoms, 18 bands, 170 irreducible k-points): 9 s on 4 vCPUs (AMD EPYC).", "BoltzTraP2, band interpolation and search for valleys (8 atoms, 18 bands, 170 irreducible k-points): 4 s on 4 vCPUs (AMD EPYC).", "Together these used 2.6 vCPU-hours."]}}